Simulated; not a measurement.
{"formula": "BiInF4", "space_group": "I4_1/amd", "property": "elastic stiffness", "method": {"name": "r²SCAN, from the stresses under small strains with the atoms relaxed, at 0 K", "program": "dft", "known_error": "In our tests of r²SCAN on semiconductors and insulators without moments, the bulk modulus was typically 6% from the measured one (167 crystals), and the shear modulus 4%, mostly too high (57)."}, "notes": ["The values leave out spin–orbit coupling.", "The remaining notes are on the crystal's structure and ground state.", "Without spin–orbit coupling, the gap in r²SCAN of a compound of Pb, Bi or Po can be far wider than the real one, as it is in PbTe and Bi₂Te₃.", "With spin–orbit coupling a gap in r²SCAN is usually too narrow, so it needn't be nearer the real one than the gap without."], "caution": "Some of these results are doubtful; see the notes after them.", "values": {"bulk_modulus_GPa": null, "shear_modulus_GPa": null, "young_modulus_GPa": null, "poisson_ratio": null, "elastically_stable": null, "elastic_constants_GPa": null, "density_g_per_cm3": 6.43}, "structure": {"origin_choice": 2, "cell": {"a": 6.113, "c": 11.051}, "sites": [["Bi", "4a", 0, 0.75, 0.125], ["In", "4b", 0, 0.25, 0.375], ["F", "16f", 0.2036, 0, 0]], "relaxed_in": "r²SCAN", "starting_structure": "a calculated one from the Alexandria database"}, "ground_state": {"method": "r²SCAN", "program": "dft", "energy_above_hull_meV_per_atom": 205, "magnetic_order": "none"}, "notes_on_the_results": {"notes": ["Two cells with opposite strains lie on average 0.04 meV per atom lower than they would if their stress were linear in the strain, so the stresses give no reliable elastic constants. That happens where the structure is a shallow saddle at 0 K, so that a small strain of either sign tips its atoms off their places.", "A linear fit to the stresses all the same gives, in GPa, C₁₁ = 60.1, C₁₂ = 64.3, C₁₃ = 51.7, C₃₃ = 107, C₄₄ = −4.1, C₆₆ = 20.1 (atoms relaxed under strains of about 1%, x along a and y in the plane of a and b). By those the crystal would be mechanically unstable, but such a fit can't show that it is. These numbers may be far off, and don't count as results."]}, "run_times": {"this_property": ["r²SCAN relaxation in a fixed cell for the elastic constants, 4 runs (12 atoms, 5×5×5 k-mesh): from 6 s (3 steps) to 23 s (6 steps) on 16 vCPUs, summing to 46 s.", "r²SCAN relaxation in a fixed cell for the elastic constants (12 atoms, 5×5×5 k-mesh, 1 step): 16 s on 4 vCPUs (Intel Xeon).", "Together these used 13 vCPU-minutes."]}}